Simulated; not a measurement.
{"formula": "HfTiRh2Sb2", "space_group": "Pm", "property": "Mössbauer parameters", "of": {"nucleus": "121Sb"}, "method": {"name": "r²SCAN", "program": "dft", "known_error": "In our tests its isomer shifts missed 16 measured ones by 0.5 mm/s on average, and its quadrupole couplings missed 83 measured ones of various elements, three of them Sb's, by 10% in the median."}, "notes": ["The parameters are for atoms at rest. Velocities are for the γ ray of 37.13 keV. The coupling is eQVzz, for the ground level's tabulated quadrupole moment Q of −543 mb (Stone, IAEA, INDC(NDS)-0833, 2021). A site's number counts its element's sites in the structure's order.", "The isomer shift is against InSb, from the density at the nucleus by a straight line that is fitted to the measured shifts of 16 sites. In our tests that line put InSb itself at +0.47 mm/s, and not at zero. How well it ranks similar crystals hasn't been tested.", "Spin–orbit coupling is left out, which can move the gradients at and beside Hf and Sb. In our tests it moved some heavy elements' by next to nothing, and Bi's in Bi₂Se₃ by over half.", "Where the asymmetry is near 1, the signs and Vzz's axis say little."], "caution": "The crystal's structure or ground state is in some doubt; see the notes after the results.", "values": {"sites": {"Sb1": {"isomer_shift_mm_per_s": 2.63, "quadrupole_coupling_mm_per_s": 1.15, "Vzz_1e21_V_per_m2": -2.62, "asymmetry": 0.77, "Vzz_axis": "at 55° to its shortest bond (to Rh)"}, "Sb2": {"isomer_shift_mm_per_s": 2.72, "quadrupole_coupling_mm_per_s": 0.71, "Vzz_1e21_V_per_m2": -1.62, "asymmetry": 0.32, "Vzz_axis": "at 27° to its shortest bond (to Rh)"}, "Sb3": {"isomer_shift_mm_per_s": 2.63, "quadrupole_coupling_mm_per_s": 0.61, "Vzz_1e21_V_per_m2": -1.39, "asymmetry": 0.77, "Vzz_axis": "at 54° to its shortest bond (to Rh)"}, "Sb4": {"isomer_shift_mm_per_s": 2.66, "quadrupole_coupling_mm_per_s": -0.63, "Vzz_1e21_V_per_m2": 1.44, "asymmetry": 0.88, "Vzz_axis": "at 86° to its shortest bond (to Rh)"}, "Sb5": {"isomer_shift_mm_per_s": 2.72, "quadrupole_coupling_mm_per_s": -0.57, "Vzz_1e21_V_per_m2": 1.3, "asymmetry": 0.45, "Vzz_axis": "at 55° to its shortest bond (to Rh)"}, "Sb6": {"isomer_shift_mm_per_s": 2.65, "quadrupole_coupling_mm_per_s": 0.69, "Vzz_1e21_V_per_m2": -1.57, "asymmetry": 0.44, "Vzz_axis": "towards a neighbouring Rh"}, "Sb7": {"isomer_shift_mm_per_s": 2.67, "quadrupole_coupling_mm_per_s": -1.2, "Vzz_1e21_V_per_m2": 2.75, "asymmetry": 0.0, "Vzz_axis": "at 53° to its shortest bond (to Rh)"}, "Sb8": {"isomer_shift_mm_per_s": 2.62, "quadrupole_coupling_mm_per_s": -0.82, "Vzz_1e21_V_per_m2": 1.87, "asymmetry": 0.31, "Vzz_axis": "towards a neighbouring Rh"}}, "mean_isomer_shift_mm_per_s": 2.66}, "structure": {"cell": {"a": 8.75, "b": 4.378, "c": 13.124, "beta": 109.47}, "sites": [["Hf", "1a", 0, 0, 0], ["Hf", "1a", 0.2508, 0, 0.4985], ["Hf", "1a", 0.5014, 0, 0], ["Hf", "1b", 0.1243, 0.5, 0.7483], ["Ti", "1a", 0.7482, 0, 0.4968], ["Ti", "1b", 0.3766, 0.5, 0.2499], ["Ti", "1b", 0.6246, 0.5, 0.7467], ["Ti", "1b", 0.8749, 0.5, 0.2499], ["Rh", "1a", 0.1868, 0, 0.8744], ["Rh", "1a", 0.4402, 0, 0.372], ["Rh", "1a", 0.6873, 0, 0.8707], ["Rh", "1a", 0.9338, 0, 0.3731], ["Rh", "1b", 0.0637, 0.5, 0.1287], ["Rh", "1b", 0.3173, 0.5, 0.6243], ["Rh", "1b", 0.5662, 0.5, 0.128], ["Rh", "1b", 0.8075, 0.5, 0.6205], ["Sb", "1a", 0.1258, 0, 0.251], ["Sb", "1a", 0.3778, 0, 0.7489], ["Sb", "1a", 0.6263, 0, 0.2502], ["Sb", "1a", 0.8703, 0, 0.7449], ["Sb", "1b", 0.2518, 0.5, 0.0028], ["Sb", "1b", 0.5015, 0.5, 0.496], ["Sb", "1b", 0.7504, 0.5, 0.9987], ["Sb", "1b", 0.9965, 0.5, 0.4972]], "relaxed_in": "r²SCAN", "starting_structure": "a calculated one from the Open Quantum Materials Database"}, "ground_state": {"method": "r²SCAN", "program": "dft", "energy_above_hull_meV_per_atom": 7, "magnetic_order": "none"}, "notes_on_the_results": {"notes": ["By Löwdin's projections, Sb1's valence shell holds 1.52 s and 3.71 p electrons, of which the p orbital along the axis of Vzz holds 1.24 electrons, and the two across it 1.24 each on average; Sb7's valence shell holds 1.49 s and 3.68 p electrons, of which the p orbital along the axis of Vzz holds 1.23 electrons, and the two across it 1.23 each on average; Sb8's valence shell holds 1.51 s and 3.70 p electrons, of which the p orbital along the axis of Vzz holds 1.23 electrons, and the two across it 1.24 each on average. These counts move charge from anions to cations, so they compare only between sites with like neighbours, and to about 0.03 electron. In our tests an imbalance of under 0.2 electron followed the gradient poorly. In a few test crystals an s electron was worth about −19 mm/s of shift, and a p electron +1.", "The remaining notes are on the crystal's structure and ground state.", "Without spin–orbit coupling, a narrow gap in r²SCAN of a compound of Sb, Te, Hg or Tl can be too wide as well as too narrow."]}, "run_times": {"this_property": ["r²SCAN single point with electric field gradients (24 atoms, 72 k-points): 43 s on 16 vCPUs (AMD EPYC).", "r²SCAN single point (24 atoms, 72 k-points): 66 s on 16 vCPUs (AMD EPYC).", "Together these used 29 vCPU-minutes."]}}